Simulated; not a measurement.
{"formula": "SnTe", "space_group": "Fm-3m", "property": "the band gap in LAK, TASK, mTASK or HLE17, semilocal stand-ins for a hybrid", "method": {"name": "a meta-GGA made for gaps, starting from the crystal as relaxed in r²SCAN+rVV10", "program": "VASP 6.6.1", "settings": {"functional": "mTASK"}, "run_in": "mTASK", "in_general": "Each meta-GGA is self-consistent on the ground state's structure and magnetic order, without spin–orbit coupling. In our tests against measured gaps, mean errors for s–p semiconductors and wide-gap insulators were: TASK +0.1 and −0.5 eV, mTASK +0.4 and +0.5, LAK −0.2 and −2.4, HLE17 −0.3 and −1.7, and r²SCAN −0.6 and −2.5. All were low for oxides with empty d shells, and TASK averaged −0.7 in oxides and fluorides. VASP gives the levels, and our own scripts find the band edges. Any check in GPAW calls Libxc through a wrapper of our own for LAK and HLE17, and makes some of its PAW files afresh."}, "structure": {"cell": {"a": 6.33}, "sites": [["Sn", "4a", 0, 0, 0], ["Te", "4b", 0.5, 0.5, 0.5]], "relaxed_in": "r²SCAN+rVV10", "starting_structure": "a measured one from the Crystallography Open Database"}, "values": {"band_gap_in_mTASK_in_eV": 0.39, "excess_of_the_least_direct_gap_over_the_band_gap_in_mTASK_in_eV": 0}, "notes_on_the_results": {"notes": ["Band gap in mTASK, by VASP, on the structure that r²SCAN+rVV10 gave: 0.39 eV, direct, at L.", "Band gap in r²SCAN+rVV10 itself, by our DFT code in the ground state: none, or under 0.05 eV, as the valence and conduction bands touch or nearly do. Both edges are at L. The bands cross or nearly do, for instance at L."]}, "run_times": {"this_calculation": ["VASP, mTASK ground state and band-edge search (2 atoms, 7×7×7 k-mesh): 30 s on 16 vCPUs (AMD EPYC)."]}}